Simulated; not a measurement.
{"formula": "BaNiIrO6", "space_group": "P312", "property": "barrier to an ion's migration", "of": {"ion": "Ba", "charge": 2, "mechanism": "interstitial", "path": "the easiest"}, "method": {"name": "a search for hops in the learned potential PET-OMat, which gave no path to be calculated in r²SCAN+U (U = 2.4 eV on Ni)", "program": "UPET 0.3.1 and ASE 3.30", "known_error": "For insulators' own interstitials we have compared only four barriers with measurements, and plain r²SCAN was 0.2 to 0.4 eV too low for F in three fluorites, and 0.06 for Ag in AgBr; none of those tests was on a magnet."}, "notes": ["Within one search, any second potential only recalculates the energies, with no atom moved, and its figures aren't given here.", "The values leave out spin–orbit coupling.", "The remaining notes are on the crystal's structure and ground state.", "The magnetic orders were compared without spin–orbit coupling, which is strong on Ir, and can change which is lowest.", "r²SCAN+U can choose the wrong magnetic order, or give one to a crystal that really has none."], "caution": "Some of these results are doubtful; see the notes after them.", "structure": {"cell": {"a": 5.035, "c": 5.815}, "sites": [["Ba", "1a", 0, 0, 0], ["Ni", "1d", "1/3", "2/3", 0.5], ["Ir", "1f", "2/3", "1/3", 0.5], ["O", "6l", 0.3713, -0.0082, 0.6799]], "relaxed_in": "r²SCAN+U (U = 2.4 eV on Ni)", "starting_structure": "a calculated one from the Alexandria database"}, "values": {"barrier_eV": null}, "ground_state": {"method": "r²SCAN+U", "program": "dft", "energy_above_hull_meV_per_atom": 64, "magnetic_order": "antiferromagnetic"}, "notes_on_the_results": {"notes": ["No barrier is given, since the perfect crystal is unstable in the learned potential PET-OMat: relaxed from small random shifts, its atoms end up to 0.5 Å from their sites, and its energy falls by 9 meV per atom, which is too far for the search to follow hops between those sites. That rests on structures that the potential relaxed and DFT didn't.", "The remaining notes are on the crystal's structure and ground state.", "In its magnetic order, a distortion shifts atoms by up to 0.01 Å, which is averaged out in the structure that is given.", "The crystal has moments on Ir, which has no U, and in our tests on such compounds the gap in r²SCAN+U was typically a third of HSE06's."]}, "run_times": {"this_property": ["The learned potential PET-OMat, relaxations and nudged elastic bands for an interstitial's hops, unfinished (73 atoms): 32 s on 16 vCPUs (AMD EPYC)."]}}